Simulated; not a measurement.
{"formula": "KH3Se2O6", "space_group": "Pbcn", "property": "relaxed structure and ground state", "method": {"name": "revPBE+D3", "program": "dft", "in_general": "The crystal is relaxed with density functional theory in a plane-wave PAW code, using revPBE+D3, with spin. That is revPBE, a GGA functional, with the D3(BJ) correction for dispersion forces. DFT starts from a learned potential's guess (PET-MAD or PET-OMat) where that lies near the starting structure, and from the starting structure too where the guess goes far. A few collinear magnetic orders are tried wherever a moment survives, and the relaxation keeps the starting symmetry unless such an order lowers it. All this is at 0 K, for perfectly ordered crystals, without zero-point energy, spin–orbit coupling or a Hubbard U.", "caveats": ["In the real crystal, the H of each of the shortest hydrogen bonds lies in one of two places at random. Here it lies midway between them."]}, "values": {"volume_Å3_per_atom": 13.49, "density_g_per_cm3": 3.04, "formation_energy_eV_per_atom": -1.027, "band_gap_eV": 4.56, "least_direct_gap_eV": 4.56, "magnetic_order": "none"}, "structure": {"cell": {"a": 15.979, "b": 6.284, "c": 6.448}, "sites": [["K", "4c", 0, 0.1862, 0.25], ["H", "4c", 0, 0.6237, 0.25], ["H", "8d", 0.1745, 0.062, 0.5381], ["Se", "8d", 0.1516, 0.3114, 0.7974], ["O", "8d", 0.0647, 0.3882, 0.65], ["O", "8d", 0.1115, 0.1071, 0.9345], ["O", "8d", 0.2108, 0.1797, 0.5991]], "relaxed_in": "revPBE+D3", "starting_structure": "a calculated one from the Materials Project", "before_relaxation": {"space_group": "Pbcn", "cell": {"a": 16.252, "b": 6.403, "c": 6.478}, "sites": [["K", "4c", 0, 0.1886, 0.25], ["H", "4c", 0, 0.6233, 0.25], ["H", "8d", 0.172, 0.0585, 0.531], ["Se", "8d", 0.1502, 0.308, 0.7908], ["O", "8d", 0.0634, 0.3866, 0.6491], ["O", "8d", 0.1112, 0.1091, 0.9328], ["O", "8d", 0.2069, 0.1785, 0.5914]]}}, "notes_on_the_results": {"notes": ["Relaxed KH₃Se₂O₆: space group Pbcn, 48 atoms in the primitive cell, 13.49 Å³ per atom, 3.04 g/cm³", "Neighbours: K has 8 O at 2.75 to 3.05 Å. H1 has 2 O at 1.22 Å (173° apart). H2 has 1 O at 1.02 Å, and faces 1 O at 1.61 Å (O–H···O 175°). Se has 3 O (1 at 1.69, 1 at 1.75 and 1 at 1.79 Å) [SeO₃ trigonal pyramid]. O1 has 1 H at 1.22 Å, 1 Se at 1.75 Å and 2 K at 2.94 and 3.05 Å. O2 has 1 H at 1.61 Å on another atom, 1 Se at 1.69 Å and 2 K at 2.75 and 2.83 Å. O3 has 1 H at 1.02 Å and 1 Se at 1.79 Å. The shortest K–K distance is 3.98 Å.", "The strongest bonds, judged by their lengths, form layers, and the shortest contact between those is Se–O at 2.94 Å.", "Formation energy: −1.027 eV per atom, from bcc K (space group Im-3m), H₂ molecules, trigonal Se (space group P3_121) and O₂ molecules.", "Magnetism: no moments survive from a start with parallel spins.", "Band gap (revPBE+D3): 4.56 eV, direct, at Γ."]}, "run_times": {"this_calculation": ["The learned potential PET-MAD, first guess at the structure, which DFT may not use (48 atoms): 16 s on 4 vCPUs (AMD EPYC).", "revPBE+D3 single point (48 atoms, 18 k-points, spin-polarised): 3.0 min on 4 vCPUs (Intel Xeon).", "revPBE+D3 relaxation, 2 runs (48 atoms): 15 s (60 k-points, 2 steps) and 37 s (18 k-points, 10 steps) on 16 vCPUs.", "revPBE+D3 single point with band energies (48 atoms, 18 k-points, bands at 36 k-points): 14 s on 16 vCPUs (Intel Xeon).", "revPBE+D3 single point with band energies (48 atoms, 18 k-points, bands at 4 k-points): 32 s on 4 vCPUs (Intel Xeon).", "s-dftd3, D3 dispersion energies at several volumes (48 atoms): 2 s on 4 vCPUs (AMD EPYC).", "Together these used 33 vCPU-minutes."]}}